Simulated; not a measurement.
{"formula": "MgAl2O4", "space_group": "Pnma", "property": "orbital make-up of the electronic states", "method": {"name": "r²SCAN, with Löwdin's projections of the states", "program": "our DFT code", "known_error": "In our tests on 61 crystals, our DFT code and VASP agreed within 0.05 eV on a centre and 1 point on a share nine times in ten, but another choice of orbitals often changes a share by 10 to 60% of itself, and typically moves a centre by 0.1 eV, or by 0.3 for an early metal's d and 0.7 for a metal's p."}, "notes": ["Our DFT code projects the states on free atoms' orbitals, made orthogonal by Löwdin's method, and our own script averages over energy, so counts and shares are approximate.", "A shell's centre is the mean energy of the middle 80% of its filled states, over all its element's atoms, and its marks are the means around their 10% and 90% points. Its count includes its share of the bonds, so a formally empty shell has one too.", "What a shell has below the lowest energy that is counted, as in the 2s bands of N, O and F, is left out, so its count can be short.", "Energies are from the valence-band top, and states are counted down to −12 eV. A shell may have gaps between its marks, so its centre is a mean and needn't be a level. Weight in a distant band can pull a mark far out, and the centre too.", "The shares of the highest filled and the lowest empty state are means over any states that are degenerate with them. Those within 0.3 eV can differ, since a flatter band nearby can outweigh that state.", "The remaining notes are on the crystal's structure and ground state.", "The measured crystal that matches it was made under high pressure, and may be only metastable at normal pressure.", "A real form can lie above another if it is made at high pressure or temperature. DFT can also misrank two forms, as r²SCAN puts rutile above anatase, and hcp Co above bcc.", "The gap in r²SCAN is typically 20 to 30% too narrow, by our tests."], "caution": "Some of these results are doubtful; see the notes after them.", "structure": {"cell": {"a": 8.661, "b": 2.784, "c": 9.932}, "sites": [["Mg", "4c", 0.2451, 0.25, 0.1524], ["Al", "4c", 0.0585, 0.25, 0.3834], ["Al", "4c", 0.0868, 0.25, 0.8967], ["O", "4c", 0.0883, 0.25, 0.5706], ["O", "4c", 0.2992, 0.25, 0.8315], ["O", "4c", 0.3799, 0.25, 0.5292], ["O", "4c", 0.4638, 0.25, 0.2838]], "relaxed_in": "r²SCAN", "starting_structure": "a measured one from the Crystallography Open Database"}, "values": {"filled_shells": {"Al 3p": {"electrons_per_atom": 0.7, "centre_eV": -3.82, "lower_mark_eV": -5.5, "upper_mark_eV": -1.7}, "O 2p": {"electrons_per_atom": 5.2, "centre_eV": -2.55, "lower_mark_eV": -5.4, "upper_mark_eV": -0.6}}, "shares_within_0.3_eV_of_the_valence_band_top_percent": {"O 2p": 97, "Al 3p": 1, "the rest": 2}, "shares_within_0.3_eV_of_the_conduction_band_bottom_percent": {"Al 3p": 3, "O 2p": 3, "the rest": 94}, "shares_of_the_highest_filled_state_percent": {"O 2p": 97, "Al 3p": 1, "the rest": 2}, "shares_of_the_lowest_empty_state_percent": {"Al 3p": 1, "the rest": 98}}, "ground_state": {"method": "r²SCAN", "program": "our DFT code", "energy_above_hull_meV_per_atom": 90, "magnetic_order": "none"}, "notes_on_the_results": {"notes": ["The rest of the states lies in shells that aren't named, such as most elements' outer s, or in no orbital, as between the atoms. At the conduction-band bottom it is so large that the named shells are a poor description. Most metals' empty p shells aren't projected on, so their neighbours' counts and shares take in part of that weight.", "The remaining notes are on the crystal's structure and ground state.", "The crystal lies 90 meV per atom above another structure of this formula, a measured one (COD 9005807) in space group Fd-3m."]}, "run_times": {"this_property": ["Our DFT code, r²SCAN single point with density of states (28 atoms, 81 k-points, 840-point k-mesh for the density of states): 22 s on 16 vCPUs (AMD EPYC)."]}}